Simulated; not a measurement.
{"formula": "BaDy2CuO5", "space_group": "Pnma", "property": "a calculation that gave no result", "of": {"calculation": "the electrons' response", "settings": {"functional": "hse06"}}, "method": {"name": "the electrons' response in HSE06, for the crystal as relaxed in r²SCAN", "program": "our DFT code"}, "notes": ["The remaining notes are on the crystal's structure and ground state.", "Dy is calculated as trivalent, with its 4f electrons held in the core, so their moment and levels are left out. Its PAW file is pslibrary's, regenerated with an added f projector that was set by agreement with VASP.", "r²SCAN can choose the wrong magnetic order, or give one to a crystal that really has none."], "caution": "The crystal's structure or ground state is in some doubt; see the notes after the results.", "structure": {"cell": {"a": 12.147, "b": 5.655, "c": 7.139}, "sites": [["Ba", "4c", 0.0949, 0.25, 0.0691], ["Dy", "4c", 0.2121, 0.25, 0.6148], ["Dy", "4c", 0.4257, 0.25, 0.8969], ["Cu", "4c", 0.3392, 0.25, 0.2837], ["O", "4c", 0.3998, 0.25, 0.5813], ["O", "8d", 0.0676, 0.5071, 0.6645], ["O", "8d", 0.2277, 0.0048, 0.3549]], "relaxed_in": "r²SCAN", "starting_structure": "a measured one from the Crystallography Open Database"}, "ground_state": {"method": "r²SCAN", "program": "our DFT code", "energy_above_hull_meV_per_atom": 0, "magnetic_order_without_4f_moments": "antiferromagnetic"}, "notes_on_the_results": {"notes": ["It was stopped before it finished.", "The remaining notes are on the crystal's structure and ground state.", "Without a U, the gap in r²SCAN of a compound with moments on an open d shell can be several times too narrow."]}, "run_times": {"this_calculation": ["Our DFT code, HSE06 single point, unfinished (72 atoms, 8 k-points, spin-polarised): 5.0 h on 16 vCPUs (Intel Xeon)."]}}